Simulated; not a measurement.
{"title": "HF turning OH into H₂O, with H₂O as the proton's relay, on GaAs(110), with one OH on each top Ga and one H on each top As", "sort": "an anion's removal by an acid", "process": "chemical etching, by neutral molecules or atoms in a vacuum, with no ions, light or solvent", "equation": "*Ga + *OH + HF(g) + H₂O(g) → *Ga–F + H₂O(g) + H₂O(g)", "notation": "A star marks an atom that is bound to the rest of the solid, a dot a dangling bond, and (g) one molecule or atom in the gas.", "surface": "GaAs(110), with one OH on each top Ga and one H on each top As.", "molecules": ["HF, hydrogen fluoride", "H₂O, water"], "series": [{"series": "A molecule parts over two of the surface's atoms (the proton's relay: H₂O; the surface: GaAs(110), with one OH on each top Ga and one H on each top As; the atoms to which its halves are drawn: Ga and OH)", "what_changes": "the etchant", "here": "HF"}, {"series": "A molecule parts over two of the surface's atoms (the etchant: HF; the surface: GaAs(110), with one OH on each top Ga and one H on each top As; the atoms to which its halves are drawn: Ga and OH)", "what_changes": "the proton's relay", "here": "H₂O"}, {"series": "A molecule parts over two of the surface's atoms (the etchant: HF; the proton's relay: H₂O; the atoms to which its halves are drawn: a cation and OH)", "what_changes": "the surface and its site", "here": "GaAs(110), with one OH on each top Ga and one H on each top As; Ga and OH"}], "method": {"slab": "The slab was cut from the bulk crystal, with 5 atomic layers and the same ending on its back. That and the lowest 2 atomic layers are held. The best arrangements from annealing with the learned potential PET-MAD-S were at most 0.01 eV lower in DFT. For this record DFT relaxed all but the 42 held atoms of the slab's 96 (Ga₃₀As₃₀H₂₄O₁₂), in a periodic cell of 11.98 by 11.30 Å at 90° (1.35 nm²) that is 27.5 Å high.", "dft": "Plane-wave PAW DFT, with a cutoff of 570 eV (around which the plane waves fade out), a 2×2 mesh of k-points shifted from Γ by 0.5 and 0.5 of a step, Gaussian smearing of 0.01 eV and a dipole correction. Each gas is one molecule in a box, at the same cutoff. Structures were converged on r²SCAN+rVV10's own forces, to 0.03 eV/Å unless a doubt says otherwise, by our optimiser, in which a learned potential only chooses the next point. Each energy is then a single point with a search for lower electronic states, magnetic ones included. The values in HSE06-D3(BJ), rev-vdW-DF2, RPBE and ωB97M-V are such single points on r²SCAN+rVV10's structures, and not those methods' own minima or saddles. RPBE has no dispersion term, so can put a state that dispersion binds, as it does a large adsorbed molecule, far too high.", "search": "Paths were searched with the potential PET-MAD (PET-MAD-S 1.6, learned from r²SCAN without spin), with D3(BJ) added. From 1 choice of reacting atoms it relaxed 179 poses with the bonds half made, tried to climb from 26 of them to saddles, and drove the bonds from 16 other starts, and found 40 paths, repeats included. 6 of the lowest paths were then tried in DFT. The record gives one that runs downhill from the gas if there is one, and otherwise the lowest, preferring those without side reactions. Each saddle has a negative curvature in DFT, and was followed down on both sides. A lower path, or another reaction altogether, may exist. Any barrier between the gas and the path's start wasn't searched for in DFT. Beside those counts, a second search from 40 new starts, with another learned potential, offered DFT two further paths. The lowest product was also sought by a second search, from new starts.", "zero_point_terms": "They are harmonic, from the vibrations of 13 atoms at and around the reacting bonds, with all the others held.", "warnings": "The optimiser's points go through the program's interface for dynamics, which can warn of a trajectory's energy whenever the search jumps to an unrelated structure. A real change of electronic state at a given structure shows against its single point, and is then listed as a doubt."}, "known_errors": ["This sort of step hasn't been checked against measurements. Where 17 saddles from the same search were set against experiments, mostly for small molecules on silicon and metals, r²SCAN+rVV10's energy from the gas was off by 0.38 eV on average (70% of their mean size), and too low in 16.", "In a random 44 steps with a whole barrier, a harder search from another seed moved that by a mean 0.04 eV (3%), and lowered no highest saddle by over 0.05 eV, but in two it found only a barrier 0.3 or 0.5 eV (5 or 48%) higher. Of eight with a partial or stray path, it lowered one by 1.05 eV (75% of those barriers' mean). Of 11 with no barrier, it gave a saddle in one. ", "Energies are electronic ones, extrapolated to no smearing, with no zero-point, thermal or entropy terms and no spin–orbit coupling. They hold for this slab and coverage, and the slab's size wasn't varied for this case."], "reacting_bonds": {"mechanism_searched": "The molecule's F goes to Ga. Its H goes to OH, which leaves as H₂O. The proton goes by way of H₂O, which takes it and gives up one of its own.", "site_and_mechanism": "over two bonded atoms", "bonds_to_form": ["Ga49–F97", "O99–H98", "O61–H100"], "bonds_to_break": ["F97–H98", "O99–H100"], "bonds_free_to_break_or_stay": ["O61–Ga49"]}, "outcome": "One saddle was found on the path. The step's largest rise is from the path's end to the products apart.", "values": [{"quantity": "barrier", "definition": "The energy of the saddle less that of the adsorbed complex. The path itself starts 0.04 eV above the latter, and no barrier between those two was calculated.", "eV": {"r²SCAN+rVV10": 0.13, "HSE06-D3(BJ)": 0.23, "rev-vdW-DF2": 0.19, "RPBE": 0.32, "ωB97M-V": 0.16}, "agreement": "The slab's 4 methods with dispersion span 0.10 eV, or 77% of r²SCAN+rVV10's value.", "zero_point_term_to_add_eV": {"r²SCAN+rVV10": -0.02}}, {"quantity": "saddle's energy from the gas", "definition": "The energy of the saddle less that of the reactants apart. It's negative where the saddle lies below the gas's level.", "eV": {"r²SCAN+rVV10": -1.29, "HSE06-D3(BJ)": -1.08, "rev-vdW-DF2": -1.12, "RPBE": -0.35, "ωB97M-V": -1.07}, "agreement": "The slab's 4 methods with dispersion agree on the sign, and span 0.22 eV, or 17% of r²SCAN+rVV10's value. RPBE, without dispersion, has the same sign as r²SCAN+rVV10.", "zero_point_term_to_add_eV": {"r²SCAN+rVV10": 0.19}}, {"quantity": "reverse barrier", "definition": "The energy of the saddle less that of the path's end.", "eV": {"r²SCAN+rVV10": 0.37, "HSE06-D3(BJ)": 0.28, "rev-vdW-DF2": 0.39, "RPBE": 0.44, "ωB97M-V": 0.41}, "agreement": "The slab's 4 methods with dispersion span 0.13 eV, or 35% of r²SCAN+rVV10's value.", "zero_point_term_to_add_eV": {"r²SCAN+rVV10": -0.06}}, {"quantity": "largest rise", "definition": "Each method's own largest rise from one state to a later one, between the reactants and the products, among the states that it calculated. In r²SCAN+rVV10 it's from the path's end to the products apart. In r²SCAN+rVV10 its surface after the step lies 0.29 eV above the lowest product found, so a better way to the gas may need up to that much less.", "eV": {"r²SCAN+rVV10": 1.54, "HSE06-D3(BJ)": 1.44, "rev-vdW-DF2": 1.32, "RPBE": 0.6, "ωB97M-V": 1.41}, "agreement": "The slab's 4 methods with dispersion span 0.22 eV, or 14% of r²SCAN+rVV10's value.", "zero_point_term_to_add_eV": {"r²SCAN+rVV10": -0.22}}, {"quantity": "adsorption energy", "definition": "The energy of the adsorbed complex less that of the reactants apart. It's negative where the gas binds, before it reacts. Only places near the reacting sites were searched.", "eV": {"r²SCAN+rVV10": -1.42, "HSE06-D3(BJ)": -1.3, "rev-vdW-DF2": -1.31, "RPBE": -0.67, "ωB97M-V": -1.23}, "agreement": "The slab's 4 methods with dispersion agree on the sign, and span 0.19 eV, or 13% of r²SCAN+rVV10's value. RPBE, without dispersion, has the same sign as r²SCAN+rVV10.", "zero_point_term_to_add_eV": {"r²SCAN+rVV10": 0.21}}, {"quantity": "reaction energy", "definition": "The energy of the products apart less that of the reactants apart. It's negative where the step releases energy. The surface after was relaxed from this path's end, and may not be in its lowest form.", "eV": {"r²SCAN+rVV10": -0.11, "HSE06-D3(BJ)": 0.08, "rev-vdW-DF2": -0.2, "RPBE": -0.2, "ωB97M-V": -0.07}, "agreement": "The slab's 4 methods with dispersion disagree on the sign, and span 0.28 eV, or 255% of r²SCAN+rVV10's value. RPBE, without dispersion, has the same sign as r²SCAN+rVV10.", "zero_point_term_to_add_eV": {"r²SCAN+rVV10": 0.04}}, {"quantity": "reaction energy to the lowest product found", "definition": "The same equation's energy, to the lowest product of a separate search over sites and conformers, which a learned potential proposed and DFT relaxed. No path to that product was calculated. This case's series take this value. Its route or site: over two bonded atoms. In it Ga49 is bonded to F97, As43, As59 and As55; F97 is bonded to Ga49.", "eV": {"r²SCAN+rVV10": -0.4, "HSE06-D3(BJ)": -0.35, "rev-vdW-DF2": -0.38, "RPBE": -0.45, "ωB97M-V": -0.37}, "agreement": "The slab's 4 methods with dispersion agree on the sign, and span 0.05 eV, or 13% of r²SCAN+rVV10's value. RPBE, without dispersion, has the same sign as r²SCAN+rVV10."}, {"quantity": "reaction energy before anything leaves", "definition": "The energy of the path's end less that of the reactants apart.", "eV": {"r²SCAN+rVV10": -1.65, "HSE06-D3(BJ)": -1.36, "rev-vdW-DF2": -1.51, "RPBE": -0.79, "ωB97M-V": -1.49}, "agreement": "The slab's 4 methods with dispersion agree on the sign, and span 0.29 eV, or 18% of r²SCAN+rVV10's value. RPBE, without dispersion, has the same sign as r²SCAN+rVV10.", "zero_point_term_to_add_eV": {"r²SCAN+rVV10": 0.25}}, {"quantity": "desorption energy of what leaves", "definition": "The energy of the products apart less that of the path's end. It includes the surface's relaxation afterwards, and no barrier to it was searched for. In r²SCAN+rVV10 its surface after the step lies 0.29 eV above the lowest product found, so a better way to the gas may need up to that much less.", "eV": {"r²SCAN+rVV10": 1.54, "HSE06-D3(BJ)": 1.44, "rev-vdW-DF2": 1.32, "RPBE": 0.6, "ωB97M-V": 1.41}, "agreement": "The slab's 4 methods with dispersion agree on the sign, and span 0.22 eV, or 14% of r²SCAN+rVV10's value. RPBE, without dispersion, has the same sign as r²SCAN+rVV10.", "zero_point_term_to_add_eV": {"r²SCAN+rVV10": -0.22}}], "rate_constants": {"about": "log₁₀ of rates in s⁻¹ over one saddle at one site, by harmonic transition-state theory. Each takes its method's energies, and r²SCAN+rVV10's quantum vibrations of the atoms that the zero-point terms cover, with those under 50 cm⁻¹ raised to that. The spread is that of the methods with dispersion. It isn't the whole error, since tunnelling, other paths, anharmonic motion and the other atoms' entropy are left out. None is given where a barrier is too low for the theory, or from a molecule that the method binds by under 3kT. They haven't been checked against measurements, and aren't rates of growth or etching.", "tables": [{"of": "From the adsorbed complex over the saddle. The molecule can desorb instead, so this doesn't rank gases by how readily they react. The products lie above this saddle, so the whole step can be far slower.", "rates": [{"celsius": 25, "log10_per_second": {"r²SCAN+rVV10": 10.2, "HSE06-D3(BJ)": 8.6, "rev-vdW-DF2": 9.2, "RPBE": 7.1, "ωB97M-V": 9.7}, "spread_in_decades": 1.6}, {"celsius": 250, "log10_per_second": {"r²SCAN+rVV10": 11.0, "HSE06-D3(BJ)": 10.1, "rev-vdW-DF2": 10.4, "RPBE": 9.2, "ωB97M-V": 10.7}, "spread_in_decades": 0.9}, {"celsius": 600, "log10_per_second": {"r²SCAN+rVV10": 11.4, "HSE06-D3(BJ)": 10.9, "rev-vdW-DF2": 11.1, "RPBE": 10.3, "ωB97M-V": 11.2}, "spread_in_decades": 0.5}]}, {"of": "Backwards from the path's end over the saddle. The molecule can desorb instead, so this doesn't rank gases by how readily they react.", "rates": [{"celsius": 25, "log10_per_second": {"r²SCAN+rVV10": 7.1, "HSE06-D3(BJ)": 8.5, "rev-vdW-DF2": 6.6, "RPBE": 5.8, "ωB97M-V": 6.3}, "spread_in_decades": 2.2}, {"celsius": 250, "log10_per_second": {"r²SCAN+rVV10": 9.3, "HSE06-D3(BJ)": 10.1, "rev-vdW-DF2": 9.1, "RPBE": 8.6, "ωB97M-V": 8.9}, "spread_in_decades": 1.2}, {"celsius": 600, "log10_per_second": {"r²SCAN+rVV10": 10.5, "HSE06-D3(BJ)": 11.0, "rev-vdW-DF2": 10.4, "RPBE": 10.1, "ωB97M-V": 10.3}, "spread_in_decades": 0.7}]}]}, "states": {"about": "All of these are r²SCAN+rVV10's, unless a key names another method. An atom's number is its place in the cell, and a bonded neighbour is any atom within about 1.3 times the sum of the covalent radii, which at a saddle can be a mere contact. Energies count from the surface before the step, with any arriving gas far away. An imaginary wavenumber is from DFT's curvature along a direction that the optimiser's model gave, so its size is a lower limit. Stiff vibrations are the harmonic ones above 1300 cm⁻¹, of the atoms around the reacting bonds alone. A slab's gap and edges are those of the whole thin slab at its k-points, surface states and underside included, so they aren't the material's own. Those points omit Γ, so they can overstate even the slab's gap, and serve only to compare states. Where a molecule has no bound empty level, its LUMO is a state of its box. The dipole is the whole cell's, and is positive where its positive end is on top.", "in_order": [{"state": "the surface before the step", "is": "a minimum", "lengths_Å": {"O61–Ga49": 1.81}, "stiff_vibrations_per_cm": [2224, 2226, 3815], "bonded_neighbours_Å": {"Ga49": "O61 1.81, As59 2.44, As55 2.44, As43 2.45", "O61": "H62 0.96, Ga49 1.81"}, "bader_charges_e": {"Ga49": 1.15, "O61": -1.23}, "gap_eV": {"r²SCAN+rVV10": 2.64, "HSE06-D3(BJ)": 3.11}, "band_edges_from_the_vacuum_eV": {"r²SCAN+rVV10": {"highest_filled": -5.56, "lowest_empty": -2.92}, "HSE06-D3(BJ)": {"highest_filled": -5.82, "lowest_empty": -2.71}}, "dipole_e_Å": 0.0}, {"state": "the first arriving gas", "is": "a molecule of HF", "lengths_Å": {"F97–H98": 0.92}, "stiff_vibrations_per_cm": [4095], "bonded_neighbours_Å": {"F97": "H98 0.92", "H98": "F97 0.92"}, "bader_charges_e": {"F97": -0.72, "H98": 0.72}, "homo_lumo_gap_eV": {"r²SCAN+rVV10": 9.73, "HSE06-D3(BJ)": 10.74}}, {"state": "the second arriving gas", "is": "a molecule of H₂O", "lengths_Å": {"O99–H100": 0.96}, "stiff_vibrations_per_cm": [1643, 3811, 3912], "bonded_neighbours_Å": {"O99": "H100 0.96, H101 0.96", "H100": "O99 0.96"}, "bader_charges_e": {"O99": -1.14, "H100": 0.57}, "homo_lumo_gap_eV": {"r²SCAN+rVV10": 7.22, "HSE06-D3(BJ)": 7.97}}, {"state": "the adsorbed complex", "is": "a minimum off the path, the lowest that was found with the gas whole, which may lie at another site", "energy_eV": -1.42, "lengths_Å": {"O99–H98": 1.42, "F97–H98": 1.02, "O99–H100": 0.98, "H101–O69": 1.78, "H100–O61": 1.82}, "stiff_vibrations_per_cm": [1699, 2221, 2224, 2351, 3386, 3449, 3817], "bonded_neighbours_Å": {"O61": "H62 0.96, Ga49 1.83", "O69": "H70 0.96, Ga53 1.83", "F97": "H98 1.02", "H98": "F97 1.02", "O99": "H100 0.98, H101 0.98", "H100": "O99 0.98", "H101": "O99 0.98"}, "bader_charges_e": {"O61": -1.23, "O69": -1.23, "F97": -0.79, "H98": 0.72, "O99": -1.25, "H100": 0.63, "H101": 0.64, "sum over the atoms from the gas": -0.04}, "gap_eV": {"r²SCAN+rVV10": 2.61, "HSE06-D3(BJ)": 3.08}, "dipole_e_Å": -0.28}, {"state": "the path's start", "is": "a minimum", "energy_eV": -1.38, "lengths_Å": {"Ga49–F97": 4.52, "O99–H98": 1.43, "O61–H100": 1.82, "F97–H98": 1.01, "O99–H100": 0.98, "O61–Ga49": 1.84}}, {"state": "the saddle", "is": "a saddle", "energy_eV": -1.29, "lengths_Å": {"Ga49–F97": 2.32, "O99–H98": 1.32, "O61–H100": 1.77, "F97–H98": 1.06, "O99–H100": 0.98, "O61–Ga49": 1.84}, "angles_deg": {"H98–F97–Ga49": 99, "O61–Ga49–F97": 80, "F97–H98–O99": 167, "H100–O99–H98": 93, "O99–H100–O61": 144, "Ga49–O61–H100": 109}, "imaginary_wavenumber_per_cm": 40, "stiff_vibrations_per_cm": [1457, 1682, 1744, 2223, 2242, 3262, 3403, 3808], "bonded_neighbours_Å": {"Ga49": "O61 1.84, F97 2.32, As59 2.43, As55 2.44, As43 2.60", "O61": "H62 0.96, Ga49 1.84", "F97": "H98 1.06, Ga49 2.32", "H98": "F97 1.06", "O99": "H100 0.98, H101 0.99", "H100": "O99 0.98"}, "bader_charges_e": {"Ga49": 1.26, "O61": -1.22, "F97": -0.79, "H98": 0.7, "O99": -1.24, "H100": 0.63}, "gap_eV": {"r²SCAN+rVV10": 2.62, "HSE06-D3(BJ)": 3.09}, "dipole_e_Å": -0.15}, {"state": "the path's end", "is": "a minimum", "energy_eV": -1.65, "lengths_Å": {"Ga49–F97": 1.78, "O99–H98": 0.96, "O61–H100": 1.02, "F97–H98": 2.39, "O99–H100": 1.54, "O61–Ga49": 2.07}, "stiff_vibrations_per_cm": [1639, 1658, 2151, 2154, 2696, 3241, 3514, 3795], "bonded_neighbours_Å": {"Ga49": "F97 1.78, O61 2.07, O63 2.26, As59 2.43, As55 2.45", "O61": "H62 0.98, H100 1.02, Ga49 2.07", "F97": "Ga49 1.78", "H98": "O99 0.96", "O99": "H98 0.96, H101 0.99", "H100": "O61 1.02"}, "bader_charges_e": {"Ga49": 1.49, "O61": -1.25, "F97": -0.76, "H98": 0.6, "O99": -1.22, "H100": 0.66}, "gap_eV": {"r²SCAN+rVV10": 2.49, "HSE06-D3(BJ)": 2.95}, "dipole_e_Å": 0.12, "other_bonds_since_the_reactants": "Ga49–O63 formed, and As43–Ga49 parted"}, {"state": "the surface after the step", "is": "a minimum", "lengths_Å": {"Ga49–F97": 1.77}, "stiff_vibrations_per_cm": [2126, 2136], "bonded_neighbours_Å": {"Ga49": "F97 1.77, O63 1.98, As55 2.43, As59 2.43", "F97": "Ga49 1.77"}, "bader_charges_e": {"Ga49": 1.39, "F97": -0.75}, "gap_eV": {"r²SCAN+rVV10": 2.33, "HSE06-D3(BJ)": 2.78}, "band_edges_from_the_vacuum_eV": {"r²SCAN+rVV10": {"highest_filled": -5.25, "lowest_empty": -2.91}, "HSE06-D3(BJ)": {"highest_filled": -5.49, "lowest_empty": -2.71}}, "dipole_e_Å": 0.25, "other_bonds_since_the_reactants": "Ga49–O63 formed, and As43–Ga49 parted"}, {"state": "the first leaving gas", "is": "a molecule of H₂O", "lengths_Å": {"O61–H100": 0.96}, "stiff_vibrations_per_cm": [1642, 3811, 3912], "bonded_neighbours_Å": {"O61": "H100 0.96, H62 0.96", "H100": "O61 0.96"}, "bader_charges_e": {"O61": -1.14, "H100": 0.57}, "homo_lumo_gap_eV": {"r²SCAN+rVV10": 7.22, "HSE06-D3(BJ)": 7.97}}, {"state": "the second leaving gas", "is": "a molecule of H₂O", "lengths_Å": {"O99–H98": 0.96}, "stiff_vibrations_per_cm": [1643, 3811, 3911], "bonded_neighbours_Å": {"H98": "O99 0.96", "O99": "H98 0.96, H101 0.96"}, "bader_charges_e": {"H98": 0.57, "O99": -1.14}, "homo_lumo_gap_eV": {"r²SCAN+rVV10": 7.22, "HSE06-D3(BJ)": 7.97}}]}, "structures": {"about": "Positions in Å of the reacting groups and the atoms that hold them, with the vacuum along +z. The minima and saddles are r²SCAN+rVV10's. The slab is periodic in its plane, so two bonded atoms may be printed a cell apart.", "the path's start": "As43 4.00 9.88 14.01; Ga49 3.99 11.32 16.00; As55 5.98 12.72 15.80; As59 1.98 12.67 15.93; O61 4.02 10.46 17.62; H62 4.44 9.60 17.59; O63 3.53 15.82 17.50; F97 5.68 14.35 18.90; H98 5.75 13.35 19.02; O99 5.84 11.92 19.13; H100 5.09 11.43 18.73; H101 6.63 11.50 18.74", "the saddle": "As43 4.00 10.00 14.08; Ga49 4.00 11.38 16.28; As55 6.03 12.69 15.89; As59 1.96 12.66 15.97; O61 3.97 9.91 17.39; H62 3.91 9.10 16.88; O63 3.47 15.88 17.49; F97 4.24 12.43 18.33; H98 4.97 11.79 18.76; O99 5.75 10.79 19.13; H100 5.19 10.12 18.66; H101 6.62 10.73 18.66", "the path's end": "As43 3.99 10.03 14.25; Ga49 3.98 12.99 17.21; As55 6.13 12.97 16.05; As59 1.83 13.00 16.07; O61 3.82 10.96 17.57; H62 3.93 10.49 16.72; O63 3.99 15.26 17.16; F97 4.22 13.26 18.96; H98 5.79 11.55 19.52; O99 5.80 10.66 19.15; H100 4.61 10.72 18.18; H101 6.65 10.56 18.65"}, "run_times": ["search for the step's paths with the learned potential PET-MAD and D3(BJ) (101 atoms): 1,879 s on 16 vCPUs (Intel Xeon).", "starts for a second search with the learned potential PET-MAD and D3(BJ) (101 atoms): 291 s on 8 vCPUs (AMD EPYC).", "searches for saddles and their ends with a learned potential, and not DFT (101 atoms): 49 s on one shared H100.", "single points on a second search's paths with the learned potential PET-MAD and D3(BJ) (101 atoms): 259 s on 4 vCPUs (AMD EPYC).", "r²SCAN+rVV10 relaxation, with the learned potential PET-MAD choosing the steps, 9 runs (95 to 101 atoms): 95 to 329 s each on 16 vCPUs (AMD EPYC, Intel Xeon, Intel Xeon Platinum 8488C).", "r²SCAN+rVV10 single point, with a search for lower electronic states, 12 runs (95 to 101 atoms): 194 to 570 s each on 16 vCPUs (AMD EPYC, Intel Xeon, Intel Xeon Platinum 8259CL).", "r²SCAN+rVV10 relaxation of a molecule in the DFT code, with the learned potential PET-MAD choosing the steps, 4 runs (2 to 3 atoms): 11 to 34 s each on 8 vCPUs (AMD EPYC, Intel Xeon).", "r²SCAN+rVV10 single point of a molecule in the DFT code, with a search for lower electronic states, 4 runs (2 to 3 atoms): 12 to 27 s each on 8 vCPUs (AMD EPYC).", "r²SCAN+rVV10 search for saddles and their ends in the DFT code, with the learned potential PET-MAD choosing the steps (101 atoms): 4,060 s on 16 vCPUs (Intel Xeon).", "search for the lowest product with the learned potential PET-MAD and D3(BJ), 2 runs (98 to 101 atoms): 136 to 184 s each on 16 vCPUs (AMD EPYC, Intel Xeon).", "first guesses at the step's saddles with the learned potential PET-MAD and D3(BJ) (98 atoms): 439 s on 16 vCPUs (AMD EPYC).", "relaxations with a learned potential, and not DFT (95 atoms): 15 s on one shared H100.", "checks of the proposed structures with the learned potential PET-MAD and D3(BJ) (98 atoms): 22 s on 8 vCPUs (Intel Xeon).", "relaxations with the learned potential PET-MAD and D3(BJ) (95 atoms): 32 s on 8 vCPUs (Intel Xeon).", "rev-vdW-DF2 single point, with a search for lower electronic states, 2 runs (95 to 96 atoms): 117 to 161 s each on 16 vCPUs (AMD EPYC, Intel Xeon).", "RPBE single point, with a search for lower electronic states, 2 runs (95 to 96 atoms): 121 to 250 s each on 16 vCPUs (AMD EPYC, Intel Xeon).", "HSE06-D3(BJ) single point, with a search for lower electronic states, 2 runs (95 to 96 atoms): 1,677 to 2,691 s each on 16 vCPUs (Intel Xeon).", "a run of the DFT code that needed more memory, 3 runs (95 to 96 atoms): 1,315 to 2,822 s each on 16 vCPUs (AMD EPYC, Intel Xeon).", "ωB97M-V single point, with a search for lower electronic states, 2 runs (95 to 96 atoms): 85 to 87 s each on one H100.", "rev-vdW-DF2 single point of a molecule in the DFT code, with a search for lower electronic states, 4 runs (2 to 3 atoms): 9 to 31 s each on 8 vCPUs (AMD EPYC, Intel Xeon).", "RPBE single point of a molecule in the DFT code, with a search for lower electronic states, 4 runs (2 to 3 atoms): 6 to 13 s each on 8 vCPUs (AMD EPYC).", "HSE06-D3(BJ) single point of a molecule in the DFT code, with a search for lower electronic states, 4 runs (2 to 3 atoms): 12 to 29 s each on 8 vCPUs (AMD EPYC, Intel Xeon).", "ωB97M-V single point of a molecule in the DFT code, with a search for lower electronic states, 4 runs (2 to 3 atoms): 30 to 56 s each on 8 vCPUs (AMD EPYC).", "rev-vdW-DF2 single points on 4 structures in the DFT code, with a search for lower electronic states (101 atoms): 798 s on 16 vCPUs (AMD EPYC).", "RPBE single points on 4 structures in the DFT code, with a search for lower electronic states (101 atoms): 413 s on 16 vCPUs (AMD EPYC).", "HSE06-D3(BJ) single points on 4 structures in the DFT code, with a search for lower electronic states (101 atoms): 7,247 s on 16 vCPUs (Intel Xeon).", "ωB97M-V single points on 4 structures in the DFT code, with a search for lower electronic states (101 atoms): 337 s on one H100.", "r²SCAN+rVV10 force constants by finite differences in the DFT code, 5 runs (95 to 101 atoms): 1,171 to 3,639 s each on 16 vCPUs (AMD EPYC, Intel Xeon, Intel Xeon 6975P-C).", "r²SCAN+rVV10 force constants by finite differences in the DFT code, 4 runs (2 to 3 atoms): 25 to 98 s each on 8 vCPUs (AMD EPYC, Intel Xeon)."]}